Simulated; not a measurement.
{"material": "Zr on AlP(001)", "family": "semiconductors under one contact", "design": {"semiconductor": "AlP", "face": "(001)", "contact": "Zr"}, "name": "Zr on AlP(001)", "semiconductor": "AlP", "semiconductor_face": "(001)", "contact": "Zr", "contact_structure": "hcp", "contact_space_group": "P6_3/mmc", "spin": "none, so any magnetic order is left out", "terminating_element": null, "segregated_element": null, "method": "Periodic cells of alternating semiconductor and contact, each with two interfaces and its own orientation of the contact, which takes the strain. The learned potential PET-MAD chose each cell's endings and arrangement. Our DFT code then relaxed all but the semiconductor's middle in r²SCAN (PAW, 480 eV). A barrier joins r²SCAN's Fermi level to the bulk's HSE06 band edges through the electrostatic potential in that middle, with spin–orbit coupling in the valence edge. It and the interface energy are means of the cell's two interfaces. The interface energy is against the bulk semiconductor and the strained contact, whose strain energy is the learned potential's, at the chemical potentials given, which are in the middle of any range that is left free, and against the pure element for any added atoms. That with no reservoir has each cell at the potentials that favour it least, of those that the two crystals allow. A relaxation has settled once its forces are under 0.12 eV/Å and the next step promises under 0.03 eV, or once they are under 0.35 eV/Å and two steps have gained under 0.03 eV.", "check_against_measurements": {"summary": "The calculated electron barriers were compared with 84 published values, for cleanly laid metals and a few silicides on 16 semiconductors, and their difference between two semiconductors under one contact was 0.42 eV off (root mean square), or 0.38 eV without two partly finished cases. Diamond, SiC, GaN and ZnO were then set aside, as their barriers had been 0.6 to 1.2 eV off in separate checks of changing the contact, and on the other eleven it was 0.30 eV off, against 0.58 eV for predicting none, with barriers that were 0.16 eV too low on average, and nearly 0.4 eV on ZnS, ZnTe and CdTe. The difference between two contacts on one III–V crystal was worse than predicting none, and so was that between two nitrides or other such compounds on Si or Ge. On Ge, counting a later comparison, six of the seven contacts that were calculated under 0.35 eV measure 0.49 to 0.60. The ordered alloys, InAs, GaSb, AlSb, AlP, BP, BAs, BeTe, CdSe, the polar faces of CdS, compound contacts on any of these but Si and Ge, hole barriers, interface energies and the effect of changing the face are unchecked.", "properties": {"electron barrier": {"bar": "missed, with an error in a change of 0.42 eV, against a bar of 0.40 and 1.50 for predicting no change, once two partly finished cases are counted", "least_change_taken_as_resolved": "0.45 eV"}}, "failed": {"a barrier's change between two contacts on one III–V crystal": "an error in a change of 0.22 eV, against a bar of 0.40 and 0.17 for predicting no change", "a barrier's change between two nitrides or other such compounds on Si or Ge": "an error in a change of 0.36 eV, against a bar of 0.40 and 0.26 for predicting no change"}}, "notes": ["every interface is clean and at 0 K; the search lets the outer 3 to 4 Å of each crystal mix, which for a reactive metal can take up most or all of the contact, as that may be only 11 Å thick", "the search is short and can miss the lowest arrangement, and the barriers have no image lowering or band bending", "the k-mesh is shifted to leave out the zone's centre, so states at a band's very edge aren't sampled; a negative barrier means that the Fermi level lies in the band, and its size is rough", "VASP supplied the band edges' small steps from the k-mesh to the true extrema, and the spin–orbit shift"], "caution": "Some of these results are doubtful; see the notes after them.", "electron_barrier_eV": 0.4, "hole_barrier_eV": 1.85, "hse06_band_gap_eV": 2.26, "interface_energy_J_per_m2": -0.95, "interface_energy_with_no_reservoir_J_per_m2": -0.51, "values_are": "means over the cells", "cells_without_a_result": 0, "barrier_standard_error_eV": 0.11, "barrier_standard_error_is": "from the difference between a cell's two interfaces", "chemical_potentials_against_the_elements_eV": {"Al": -0.75, "P": -0.75, "Zr": 0.0}, "cells": [{"contact_face": "(0001)", "contact_strains_percent": [-2.6, -6.3], "area_angstrom2": 74.9, "formula": "Al44P50Zr46", "electron_barrier_eV": 0.33, "hole_barrier_eV": 1.93, "interface_energy_J_per_m2": -1.16, "k_mesh": [6, 2, 1], "largest_force_eV_per_angstrom": 0.064, "relaxation_settled": true, "thickest_mixed_layer_angstrom": 3.4, "contact_atoms": 46, "contact_atoms_over_3.6_angstrom_from_the_semiconductors": 14, "structure_from_the_learned_potential": {"lattice_angstrom": [[3.869, 3.869, 0.0], [-11.608, 7.738, 0.0], [2.917, -2.095, 38.099]], "species": ["P", "Zr", "Zr", "Zr", "Zr", "Zr", "Zr", "Zr", "Zr", "P", "P", "P", "P", "Zr", "Zr", "Zr", "Zr", "Zr", "Al", "Al", "Al", "Al", "Al", "P", "P", "P", "P", "P", "Al", "Al", "Al", "Al", "Al", "P", "P", "P", "P", "P", "Al", "Al", "Al", "Al", "Al", "P", "P", "P", "P", "P", "Al", "Al", "Al", "Al", "Al", "P", "P", "P", "P", "P", "Al", "Al", "Al", "Al", "Al", "P", "P", "P", "P", "P", "Al", "Al", "Al", "Al", "Al", "P", "P", "P", "P", "P", "Al", "Al", "Al", "Al", "Al", "P", "P", "P", "P", "P", "Al", "Al", "Al", "Al", "Al", "P", "P", "P", "P", "P", "Al", "Al", "Zr", "Al", "Al", "Zr", "Zr", "Zr", "Zr", "Zr", "P", "P", "P", "P", "P", "Zr", "Zr", "Zr", "Zr", "Zr", "Zr", "Zr", "Zr", "Zr", "Zr", "Zr", "Zr", "Zr", "Zr", "Zr", "Zr", "Zr", "Zr", "Zr", "Zr", "Zr", "Zr", "Zr", "Zr", "Zr", "Zr", "Zr"], "cartesian_positions_angstrom": [[-6.566, 8.645, -15.814], [-9.083, 9.231, -15.694], [-5.007, 6.527, -15.384], [-0.011, 5.65, -15.519], [-2.637, 4.408, -15.643], [-2.324, 7.685, -15.495], [-0.323, 2.397, -15.587], [-11.008, 7.407, -14.455], [-8.145, 6.143, -15.089], [-4.289, 3.923, -13.673], [-0.712, 4.001, -13.564], [-4.128, 7.904, -13.406], [1.969, 4.043, -14.947], [-6.784, 8.63, -13.112], [-2.466, 5.878, -12.753], [1.576, 2.352, -12.742], [-2.383, 1.929, -12.815], [-6.108, 5.669, -12.429], [-8.987, 7.098, -12.401], [-11.645, 7.717, -11.724], [-4.698, 7.884, -11.13], [-4.277, 3.773, -11.328], [-0.539, 3.909, -11.269], [-7.806, 9.532, -10.548], [-7.815, 6.013, -10.295], [-3.869, 5.835, -10.255], [0.051, 1.887, -10.271], [0.136, 5.779, -10.09], [-5.955, 9.728, -8.994], [-9.569, 9.623, -8.952], [-5.89, 5.836, -8.872], [-1.915, 5.808, -8.826], [-1.792, 1.902, -8.761], [-9.69, 7.729, -7.548], [-5.835, 7.797, -7.567], [-5.831, 3.893, -7.518], [1.987, 3.798, -7.519], [-1.917, 3.874, -7.481], [-11.578, 7.734, -6.13], [-3.911, 7.749, -6.15], [-7.754, 7.734, -6.16], [0.042, 3.868, -6.132], [-3.881, 3.871, -6.133], [0.0, 1.935, -4.788], [-7.738, 5.804, -4.788], [-7.738, 9.673, -4.788], [0.0, 5.804, -4.788], [-3.869, 5.804, -4.788], [-5.804, 9.673, -3.42], [-1.935, 5.804, -3.42], [-5.804, 5.804, -3.42], [-9.673, 9.673, -3.42], [-1.935, 1.935, -3.42], [-9.673, 7.738, -2.052], [-5.804, 3.869, -2.052], [-5.804, 7.738, -2.052], [1.935, 3.869, -2.052], [-1.935, 3.869, -2.052], [-3.869, 7.738, -0.684], [0.0, 3.869, -0.684], [-3.869, 3.869, -0.684], [-7.738, 7.738, -0.684], [0.0, 0.0, -0.684], [-7.738, 5.804, 0.684], [0.0, 5.804, 0.684], [-3.869, 5.804, 0.684], [-7.738, 9.673, 0.684], [0.0, 1.935, 0.684], [-1.935, 5.804, 2.052], [-9.673, 9.673, 2.052], [-1.935, 1.935, 2.052], [-5.804, 5.804, 2.052], [-5.804, 9.673, 2.052], [-5.804, 3.869, 3.42], [1.935, 3.869, 3.42], [-1.935, 3.869, 3.42], [-5.804, 7.738, 3.42], [-9.673, 7.738, 3.42], [0.0, 3.869, 4.788], [-7.738, 7.738, 4.788], [0.0, 0.0, 4.788], [-3.869, 3.869, 4.788], [-3.869, 7.738, 4.788], [-0.003, 5.808, 6.174], [-7.697, 9.67, 6.22], [-0.046, 1.918, 6.13], [-3.918, 5.809, 6.186], [-7.672, 5.812, 6.154], [-9.739, 9.552, 7.453], [-5.664, 9.599, 7.527], [-1.962, 5.823, 7.511], [-1.944, 1.898, 7.547], [-5.816, 5.878, 7.665], [-1.852, 3.879, 8.873], [-2.179, 7.728, 8.931], [1.844, 3.738, 8.902], [-9.484, 7.641, 9.0], [-5.917, 7.824, 9.097], [0.014, 0.778, 9.474], [-3.943, 4.357, 9.635], [-7.758, 9.627, 9.766], [-3.991, 6.798, 10.173], [-0.076, 3.05, 10.249], [-9.81, 8.07, 11.756], [-2.042, 4.446, 11.78], [1.96, 4.302, 11.758], [-5.743, 4.412, 11.856], [-5.8, 8.173, 11.846], [-0.001, 6.179, 12.37], [-7.812, 9.96, 12.377], [-7.852, 6.239, 12.456], [-3.78, 6.43, 12.575], [-0.046, 2.425, 12.622], [-1.795, 6.31, 14.512], [-6.053, 10.308, 14.467], [-3.922, 8.319, 14.562], [-2.519, 3.09, 14.537], [0.221, 4.212, 14.506], [-9.391, 9.681, 14.493], [-0.485, 0.755, 14.62], [-7.085, 7.569, 14.658], [-4.75, 5.358, 14.787], [-5.695, 8.663, 17.463], [-6.669, 5.613, 17.263], [-7.949, 10.564, 17.237], [-9.058, 7.77, 17.114], [1.505, 5.159, 17.195], [0.507, 2.286, 17.143], [-4.489, 3.471, 17.291], [-1.593, 4.45, 17.246], [-3.66, 6.562, 17.422], [-7.349, 7.32, 19.614], [-3.865, 8.432, 20.369], [-9.369, 9.563, 19.794], [-6.468, 10.029, 20.478], [0.24, 4.084, 19.882], [-0.573, 0.88, 19.756], [-1.777, 6.281, 20.155], [-2.636, 3.148, 19.854], [-4.777, 5.414, 20.032]]}, "structure_relaxed_in_r2scan": {"lattice_angstrom": [[3.869, 3.869, 0.0], [-11.608, 7.738, 0.0], [3.101, -2.061, 38.08]], "species": ["P", "Zr", "Zr", "Zr", "Zr", "Zr", "Zr", "Zr", "Zr", "P", "P", "P", "P", "Zr", "Zr", "Zr", "Zr", "Zr", "Al", "Al", "Al", "Al", "Al", "P", "P", "P", "P", "P", "Al", "Al", "Al", "Al", "Al", "P", "P", "P", "P", "P", "Al", "Al", "Al", "Al", "Al", "P", "P", "P", "P", "P", "Al", "Al", "Al", "Al", "Al", "P", "P", "P", "P", "P", "Al", "Al", "Al", "Al", "Al", "P", "P", "P", "P", "P", "Al", "Al", "Al", "Al", "Al", "P", "P", "P", "P", "P", "Al", "Al", "Al", "Al", "Al", "P", "P", "P", "P", "P", "Al", "Al", "Al", "Al", "Al", "P", "P", "P", "P", "P", "Al", "Al", "Zr", "Al", "Al", "Zr", "Zr", "Zr", "Zr", "Zr", "P", "P", "P", "P", "P", "Zr", "Zr", "Zr", "Zr", "Zr", "Zr", "Zr", "Zr", "Zr", "Zr", "Zr", "Zr", "Zr", "Zr", "Zr", "Zr", "Zr", "Zr", "Zr", "Zr", "Zr", "Zr", "Zr", "Zr", "Zr", "Zr", "Zr"], "cartesian_positions_angstrom": [[-6.589, 8.584, -15.855], [-9.088, 9.251, -15.685], [-5.029, 6.469, -15.428], [-0.017, 5.65, -15.482], [-2.624, 4.364, -15.595], [-2.352, 7.637, -15.482], [-0.32, 2.369, -15.566], [-10.984, 7.42, -14.463], [-8.155, 6.091, -15.117], [-4.312, 3.891, -13.646], [-0.702, 4.002, -13.542], [-4.16, 7.855, -13.453], [1.974, 4.038, -14.915], [-6.758, 8.645, -13.126], [-2.53, 5.854, -12.752], [1.569, 2.348, -12.753], [-2.452, 1.877, -12.84], [-6.146, 5.64, -12.468], [-8.966, 7.099, -12.427], [-11.65, 7.729, -11.717], [-4.673, 7.859, -11.144], [-4.435, 3.693, -11.275], [-0.682, 3.951, -11.216], [-7.766, 9.563, -10.51], [-7.848, 6.017, -10.306], [-3.922, 5.782, -10.243], [0.073, 1.938, -10.278], [0.213, 5.762, -10.067], [-5.945, 9.74, -8.988], [-9.548, 9.653, -8.971], [-5.919, 5.841, -8.89], [-1.903, 5.802, -8.91], [-1.732, 1.892, -8.752], [-9.682, 7.751, -7.549], [-5.835, 7.796, -7.565], [-5.836, 3.88, -7.553], [2.003, 3.796, -7.5], [-1.902, 3.887, -7.503], [-11.566, 7.734, -6.135], [-3.904, 7.743, -6.172], [-7.752, 7.738, -6.171], [0.042, 3.871, -6.149], [-3.878, 3.872, -6.168], [0.0, 1.935, -4.788], [-7.738, 5.804, -4.788], [-7.738, 9.673, -4.788], [0.0, 5.804, -4.788], [-3.869, 5.804, -4.788], [-5.804, 9.673, -3.42], [-1.935, 5.804, -3.42], [-5.804, 5.804, -3.42], [-9.673, 9.673, -3.42], [-1.935, 1.935, -3.42], [-9.673, 7.738, -2.052], [-5.804, 3.869, -2.052], [-5.804, 7.738, -2.052], [1.935, 3.869, -2.052], [-1.935, 3.869, -2.052], [-3.869, 7.738, -0.684], [0.0, 3.869, -0.684], [-3.869, 3.869, -0.684], [-7.738, 7.738, -0.684], [0.0, 0.0, -0.684], [-7.738, 5.804, 0.684], [0.0, 5.804, 0.684], [-3.869, 5.804, 0.684], [-7.738, 9.673, 0.684], [0.0, 1.935, 0.684], [-1.935, 5.804, 2.052], [-9.673, 9.673, 2.052], [-1.935, 1.935, 2.052], [-5.804, 5.804, 2.052], [-5.804, 9.673, 2.052], [-5.804, 3.869, 3.42], [1.935, 3.869, 3.42], [-1.935, 3.869, 3.42], [-5.804, 7.738, 3.42], [-9.673, 7.738, 3.42], [0.0, 3.869, 4.788], [-7.738, 7.738, 4.788], [0.0, 0.0, 4.788], [-3.869, 3.869, 4.788], [-3.869, 7.738, 4.788], [0.004, 5.804, 6.165], [-7.709, 9.668, 6.232], [-0.047, 1.924, 6.115], [-3.928, 5.813, 6.166], [-7.679, 5.811, 6.138], [-9.764, 9.529, 7.476], [-5.657, 9.595, 7.543], [-1.97, 5.834, 7.486], [-1.93, 1.878, 7.561], [-5.832, 5.878, 7.649], [-1.907, 3.887, 8.826], [-2.196, 7.733, 8.903], [1.837, 3.72, 8.909], [-9.486, 7.636, 9.016], [-5.903, 7.794, 9.076], [0.003, 0.774, 9.462], [-3.967, 4.205, 9.734], [-7.757, 9.6, 9.69], [-3.99, 6.719, 10.152], [-0.127, 3.06, 10.19], [-9.78, 8.081, 11.732], [-2.044, 4.458, 11.807], [1.914, 4.288, 11.74], [-5.798, 4.44, 11.858], [-5.812, 8.152, 11.818], [-0.02, 6.208, 12.343], [-7.81, 9.965, 12.348], [-7.862, 6.225, 12.428], [-3.796, 6.451, 12.573], [0.007, 2.399, 12.58], [-1.814, 6.347, 14.501], [-6.077, 10.329, 14.442], [-3.949, 8.35, 14.564], [-2.565, 3.105, 14.538], [0.206, 4.207, 14.465], [-9.379, 9.708, 14.469], [-0.483, 0.78, 14.62], [-7.116, 7.601, 14.593], [-4.744, 5.41, 14.797], [-5.647, 8.679, 17.457], [-6.648, 5.596, 17.283], [-7.924, 10.561, 17.307], [-9.019, 7.747, 17.116], [1.532, 5.178, 17.176], [0.586, 2.281, 17.127], [-4.453, 3.467, 17.229], [-1.539, 4.45, 17.201], [-3.611, 6.559, 17.452], [-7.233, 7.346, 19.624], [-3.806, 8.428, 20.326], [-9.33, 9.421, 19.787], [-6.363, 10.055, 20.466], [0.277, 4.005, 19.85], [-0.59, 0.889, 19.758], [-1.707, 6.219, 20.061], [-2.648, 3.161, 19.825], [-4.759, 5.408, 20.04]]}}, {"contact_face": "(0001)", "contact_strains_percent": [1.2, -2.6], "area_angstrom2": 44.9, "formula": "Al23P26Zr28", "electron_barrier_eV": 0.48, "hole_barrier_eV": 1.78, "interface_energy_J_per_m2": -0.74, "rough_electron_barriers_at_the_semiconductors_upper_and_lower_faces_from_the_field_in_its_middle_eV": [0.25, 0.71], "depth_of_the_deepest_atom_whose_bonding_differs_from_the_bulks_angstrom": 5.6, "k_mesh": [6, 4, 1], "largest_force_eV_per_angstrom": 0.078, "relaxation_settled": true, "thickest_mixed_layer_angstrom": 2.8, "contact_atoms": 28, "contact_atoms_over_3.6_angstrom_from_the_semiconductors": 10, "structure_from_the_learned_potential": {"lattice_angstrom": [[3.869, 3.869, 0.0], [-7.738, 3.869, 0.0], [-1.987, -1.213, 35.124]], "species": ["Zr", "Zr", "Zr", "Zr", "Zr", "P", "P", "Zr", "Zr", "Zr", "Zr", "P", "P", "P", "Al", "Al", "Al", "Al", "Al", "P", "P", "P", "Al", "Al", "Al", "P", "P", "P", "Al", "Al", "Al", "P", "P", "P", "Al", "Al", "Al", "P", "P", "P", "Al", "Al", "Al", "P", "P", "P", "Al", "Al", "Al", "P", "P", "P", "Al", "Zr", "Al", "Al", "Zr", "Zr", "Zr", "P", "P", "P", "Zr", "Zr", "Zr", "Zr", "Zr", "Zr", "Zr", "Zr", "Zr", "Zr", "Zr", "Zr", "Zr", "Zr", "Zr"], "cartesian_positions_angstrom": [[-3.3, 5.58, -12.815], [-4.117, 2.313, -12.763], [1.957, 3.831, -12.773], [-1.119, 3.278, -12.279], [-6.246, 4.668, -12.214], [-0.712, 1.143, -10.987], [-3.548, 3.986, -10.781], [-1.654, 5.61, -9.63], [-4.546, 6.567, -9.694], [-2.596, 1.842, -9.55], [0.24, 2.47, -9.038], [-6.139, 4.264, -9.692], [-1.762, 3.701, -7.664], [1.914, 3.981, -7.593], [-3.396, 5.375, -7.163], [-0.145, 0.06, -6.064], [0.032, 3.803, -6.088], [-1.906, 8.116, -7.453], [-3.86, 2.613, -7.096], [-3.869, 5.804, -4.788], [0.0, 1.935, -4.788], [0.0, 5.804, -4.788], [-1.935, 1.935, -3.42], [-1.935, 5.804, -3.42], [-5.804, 5.804, -3.42], [-1.935, 3.869, -2.052], [-5.804, 3.869, -2.052], [1.935, 3.869, -2.052], [0.0, 0.0, -0.684], [0.0, 3.869, -0.684], [-3.869, 3.869, -0.684], [0.0, 1.935, 0.684], [0.0, 5.804, 0.684], [-3.869, 5.804, 0.684], [-1.935, 5.804, 2.052], [1.935, 1.935, 2.052], [-1.935, 1.935, 2.052], [-5.804, 3.869, 3.42], [1.935, 3.869, 3.42], [-1.935, 3.869, 3.42], [0.0, 3.869, 4.788], [-3.869, 3.869, 4.788], [0.0, 0.0, 4.788], [0.004, 5.803, 6.19], [-3.894, 5.826, 6.167], [0.02, 1.912, 6.164], [-1.871, 1.961, 7.541], [-5.808, 5.808, 7.568], [-1.992, 5.784, 7.53], [1.597, 3.883, 8.964], [-5.488, 3.86, 8.957], [-1.945, 3.876, 9.104], [-0.005, 0.021, 9.518], [-0.007, 5.824, 9.951], [-0.109, 2.47, 10.218], [-3.801, 5.301, 10.276], [1.989, 3.816, 11.806], [-5.851, 3.823, 11.818], [-1.988, 3.852, 11.921], [-3.823, 1.888, 12.552], [0.017, 2.037, 12.666], [-3.996, 5.653, 12.728], [-3.75, 3.653, 14.628], [-0.476, 4.2, 14.655], [1.794, 1.992, 14.657], [-1.518, 1.36, 14.676], [-2.86, 6.722, 14.82], [-3.135, 1.857, 17.279], [-0.025, 2.567, 17.26], [-5.4, 4.164, 17.339], [-2.34, 4.916, 17.25], [3.044, 3.424, 17.279], [-0.569, 4.404, 19.818], [-1.406, 1.228, 19.985], [-2.97, 6.705, 19.936], [-3.605, 3.527, 19.911], [1.74, 2.09, 19.814]]}, "structure_relaxed_in_r2scan": {"lattice_angstrom": [[3.869, 3.869, 0.0], [-7.738, 3.869, 0.0], [-2.011, -1.181, 35.053]], "species": ["Zr", "Zr", "Zr", "Zr", "Zr", "P", "P", "Zr", "Zr", "Zr", "Zr", "P", "P", "P", "Al", "Al", "Al", "Al", "Al", "P", "P", "P", "Al", "Al", "Al", "P", "P", "P", "Al", "Al", "Al", "P", "P", "P", "Al", "Al", "Al", "P", "P", "P", "Al", "Al", "Al", "P", "P", "P", "Al", "Al", "Al", "P", "P", "P", "Al", "Zr", "Al", "Al", "Zr", "Zr", "Zr", "P", "P", "P", "Zr", "Zr", "Zr", "Zr", "Zr", "Zr", "Zr", "Zr", "Zr", "Zr", "Zr", "Zr", "Zr", "Zr", "Zr"], "cartesian_positions_angstrom": [[-3.317, 5.568, -12.81], [-4.061, 2.304, -12.776], [2.01, 3.82, -12.748], [-1.054, 3.302, -12.178], [-6.241, 4.609, -12.237], [-0.699, 1.132, -10.945], [-3.465, 3.951, -10.789], [-1.676, 5.575, -9.595], [-4.571, 6.503, -9.678], [-2.644, 1.745, -9.559], [0.229, 2.36, -8.925], [-6.156, 4.203, -9.709], [-1.767, 3.647, -7.68], [1.947, 3.937, -7.59], [-3.371, 5.341, -7.142], [-0.12, 0.066, -6.072], [0.05, 3.802, -6.106], [-1.882, 8.055, -7.457], [-3.828, 2.602, -7.079], [-3.869, 5.804, -4.788], [0.0, 1.935, -4.788], [0.0, 5.804, -4.788], [-1.935, 1.935, -3.42], [-1.935, 5.804, -3.42], [-5.804, 5.804, -3.42], [-1.935, 3.869, -2.052], [-5.804, 3.869, -2.052], [1.935, 3.869, -2.052], [0.0, 0.0, -0.684], [0.0, 3.869, -0.684], [-3.869, 3.869, -0.684], [0.0, 1.935, 0.684], [0.0, 5.804, 0.684], [-3.869, 5.804, 0.684], [-1.935, 5.804, 2.052], [1.935, 1.935, 2.052], [-1.935, 1.935, 2.052], [-5.804, 3.869, 3.42], [1.935, 3.869, 3.42], [-1.935, 3.869, 3.42], [0.0, 3.869, 4.788], [-3.869, 3.869, 4.788], [0.0, 0.0, 4.788], [0.021, 5.803, 6.229], [-3.892, 5.817, 6.151], [0.026, 1.923, 6.151], [-1.82, 1.928, 7.61], [-5.804, 5.808, 7.563], [-2.01, 5.798, 7.556], [1.518, 3.808, 9.018], [-5.489, 3.905, 8.982], [-1.967, 3.895, 9.129], [-0.041, -0.009, 9.433], [-0.014, 5.843, 9.862], [-0.183, 2.412, 10.154], [-3.799, 5.3, 10.2], [2.013, 3.769, 11.754], [-5.885, 3.81, 11.768], [-1.996, 3.848, 11.876], [-3.844, 1.88, 12.477], [0.017, 2.008, 12.605], [-4.011, 5.607, 12.692], [-3.752, 3.607, 14.606], [-0.424, 4.235, 14.606], [1.775, 1.99, 14.601], [-1.458, 1.387, 14.681], [-2.877, 6.723, 14.784], [-3.089, 1.883, 17.308], [0.028, 2.61, 17.196], [-5.324, 4.226, 17.23], [-2.27, 4.908, 17.151], [3.067, 3.474, 17.255], [-0.579, 4.351, 19.752], [-1.418, 1.21, 19.999], [-2.986, 6.693, 19.894], [-3.646, 3.504, 19.92], [1.719, 2.073, 19.732]]}}], "notes_on_the_results": {"notes": ["in cells 1 and 2 the two interfaces together are rich in the semiconductor's anions, as the search could choose among a face's endings and add atoms; a real contact with fewer to draw on could have another barrier", "in all of its cells the two crystals have mixed, so the interface isn't abrupt: the barrier there is that of the mixed layer found, and not of the contact's own crystal and face, and the interface energy includes the heat of that reaction, as far as this thin cell and short search let it go", "the search could add or remove atoms at the chemical potentials given, as if from a reservoir, and the interface energy includes what that gained; had the two crystals been their only source, with pure elements left over, the same cells would give −0.51 J/m², or less if those elements reacted in turn"]}, "run_times": ["structure search with the learned potential PET-MAD, 3 runs (77 to 140 atoms): 490 to 852 s each on 16 vCPUs (AMD EPYC).", "r²SCAN relaxation in our DFT code, 2 runs (77 to 140 atoms): 80 to 320 s each on 16 vCPUs (AMD EPYC).", "r²SCAN single point in our DFT code (140 atoms): 679 s on 16 vCPUs (Intel Xeon).", "r²SCAN single point in our DFT code (77 atoms): 54 s on 16 vCPUs (AMD EPYC)."]}